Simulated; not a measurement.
{"formula": "BaSrZnP2", "space_group": "Cmc2_1", "property": "relaxed structure and formation energy", "method": {"name": "r²SCAN+rVV10", "program": "dft", "known_error": "On compounds with a large volume per atom in our tests, it missed measured formation enthalpies by 0.06 eV per atom and volumes by 1.7% on average. Its competing phases and elements may have used one too. Put on one zero, their energies agreed within 0.13 meV per atom in nine of ten, but about one magnetic run in fifty ended in another state."}, "notes": ["A learned potential took the relaxation's first steps, and DFT finished it. No distortion of lower symmetry was looked for, except any that an order of spins or orbitals brings, so the crystal may be unstable against one.", "The hull is built from a list of measured and predicted phases of these elements, in the same method. Most of those were relaxed by a learned potential and then loosely by DFT, which in a few left the potential's cell as it was.", "A label such as P1 counts that element's sites, in the structure's order.", "Our list of phases has no other structure of this formula, so none was compared."], "caution": "Some of these results are doubtful; see the notes after them.", "values": {"formation_energy_eV_per_atom": -1.122, "energy_above_hull_meV_per_atom": 0, "cohesive_energy_eV_per_atom": 3.71, "band_gap_eV": 0.9, "gap_is_direct": false, "least_direct_gap_eV": 1.1, "density_g_per_cm3": 4.41, "volume_Å3_per_atom": 26.52, "magnetic_order": "none", "dimensions_of_bonding": 3, "is_polar": true, "nearest_neighbours_Å": {"Zn–P": 2.49, "Sr–P": 2.95, "Ba–P": 3.11}, "neighbours": {"Ba": "5 P (1 at 3.11, 2 at 3.20 and 2 at 3.29 Å) [distorted BaP₅ square pyramid]", "Sr": "5 P (1 at 2.95, 2 at 3.01 and 2 at 3.09 Å) and 2 Zn at 3.14 Å [1 more P at 3.57 Å]", "Zn": "4 P (2 at 2.49, 1 at 2.66 and 1 at 2.69 Å) and 2 Sr at 3.14 Å [ZnP₄ tetrahedron, angles 102 to 118°]", "P1": "2 Zn at 2.49 Å (118° apart), 1 Sr at 2.95 Å and 3 Ba (1 at 3.11 and 2 at 3.20 Å)", "P2": "2 Zn at 2.66 and 2.69 Å (126° apart), 4 Sr (2 at 3.01 and 2 at 3.09 Å) and 2 Ba at 3.29 Å"}, "shortest_distances_of_other_pairs_Å": {"Ba–Zn": 3.64, "Ba–Sr": 3.74, "Sr–Sr": 3.86}, "lowest_mixture_of_other_formulas": [{"formula": "Ba2ZnP2", "space_group": "Ibam", "share_of_atoms": 0.5, "formation_energy_eV_per_atom": -1.114, "structure_is_by_analogy": true}, {"formula": "Sr2ZnP2", "space_group": "Cmc2_1", "share_of_atoms": 0.5, "formation_energy_eV_per_atom": -1.119, "structure_is_from": "Alexandria"}], "energy_above_that_mixture_meV_per_atom": -5}, "structure": {"cell": {"a": 4.283, "b": 16.691, "c": 7.419}, "sites": [["Ba", "4a", 0, 0.2057, 0], ["Sr", "4a", 0, 0.0317, 0.3166], ["Zn", "4a", 0, 0.4109, 0.167], ["P", "4a", 0, 0.1582, 0.594], ["P", "4a", 0, 0.4436, 0.5218]], "relaxed_in": "r²SCAN+rVV10", "before_relaxation": {"source": "a calculated one, made by putting other elements into a structure from the Materials Project or the Crystallography Open Database and relaxing it with the learned potential PET-OMat", "space_group": "Cmc2_1", "cell": {"a": 4.323, "b": 16.667, "c": 7.632}, "sites": [["Ba", "4a", 0, 0.2054, 0], ["Sr", "4a", 0, 0.0312, 0.3289], ["Zn", "4a", 0, 0.4125, 0.1675], ["P", "4a", 0, 0.1587, 0.604], ["P", "4a", 0, 0.4438, 0.5349]]}}, "notes_on_the_results": {"notes": ["Through its 5 P, Ba shares edges with 2 Ba, 2 Sr and 3 Zn, and corners with 4 Ba (Ba–P–Ba 92°), 7 Sr and 4 Zn. Through its 5 P, Sr shares edges with 2 Ba, 4 Sr and 4 Zn, and corners with 7 Ba, 4 Sr (Sr–P–Sr 142°) and 2 Zn. Through its 4 P, Zn shares edges with 3 Ba and 4 Sr, and corners with 4 Ba, 2 Sr and 4 Zn (Zn–P–Zn 118 to 126°).", "The formation energy is relative to bcc Ba, fcc Sr (ferromagnetic in r²SCAN+rVV10, unlike the real metal; the moments lower that metal by about 8 meV per Sr atom), hcp Zn and black P (measured enthalpies usually start from red P or else from white P, which lies higher).", "The relaxed crystal is itself among the listed phases, one built by analogy with a form of BaCaZnP₂.", "No moments survive from a start with parallel spins.", "The band gap is indirect, from Γ to the zone-boundary point k = (0, 1, 0). The least direct gap lies at Γ. Here k is in the reciprocal axes of the conventional cell.", "At its size, the gap in r²SCAN+rVV10 is typically 20 to 40% too narrow, by our tests, and can be under half the real one."]}, "run_times": {"relaxation_and_ground_state": ["The learned potential PET-MAD, first guess at the structure, which DFT may not use (10 atoms): 11 s on 4 vCPUs (Intel Xeon).", "r²SCAN+rVV10 single point, 3 runs (10 atoms): from 11 s (40 k-points, spin-polarised) to 22 s (192 k-points) on 4 vCPUs, summing to 48 s.", "r²SCAN+rVV10 relaxation (10 atoms, 80 k-points, 5 steps): 39 s on 4 vCPUs (Intel Xeon Platinum 8375C).", "r²SCAN+rVV10 single point with band energies, 2 runs (10 atoms, 120 k-points): 10 s (bands at 8 k-points) and 36 s (bands at 98 k-points) on 4 vCPUs.", "Together these used 9.6 vCPU-minutes."]}}